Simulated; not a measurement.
{"formula": "CuFe2I6Br2", "space_group": "P-1", "property": "orbital make-up of the electronic states", "method": {"name": "r²SCAN+U+rVV10 (U = 3 eV on Cu and 2.5 eV on Fe), with Löwdin's projections of the states", "program": "our DFT code", "known_error": "In our tests on eleven compounds of Cr to Ni, VASP's U, which acts on other orbitals than our DFT code's, gave the d states 1 to 9 points more of the valence edge, in one made the lowest empty state another band's, and moved the d states' centre up by up to 0.4 eV and the anion's p down by up to 0.6 in the five where those were compared, while another choice of orbitals often changes a share by 10 to 60% of itself."}, "notes": ["Our DFT code projects the states on free atoms' orbitals, made orthogonal by Löwdin's method, and our own script averages over energy, so counts and shares are approximate.", "A shell's centre is the mean energy of the middle 80% of its filled states, over all its element's atoms, and its marks are the means around their 10% and 90% points. Its count includes its share of the bonds, so a formally empty shell has one too.", "Energies are from the valence-band top, and states are counted down to −12 eV, or −17 for I 5p and Br 4p. A shell may have gaps between its marks, so its centre is a mean and needn't be a level. Weight in a distant band can pull a mark far out, and the centre too.", "The U lowers the filled states of the shell that it acts on and raises the empty ones, so these figures depend on its size.", "The shares of the highest filled and the lowest empty state are means over any states that are degenerate with them. Those within 0.3 eV can differ, since a flatter band nearby can outweigh that state.", "The rest of the states lies in shells that aren't named, such as most elements' outer s, or in no orbital, as between the atoms. Most metals' empty p shells aren't projected on, so their neighbours' counts and shares take in part of that weight.", "These states are calculated without spin–orbit coupling, which would split Br 4p and I 5p.", "The remaining notes are on the crystal's structure and ground state.", "In our tests on five chlorides and bromides, the gap in r²SCAN with a U was up to 1.5 eV too narrow.", "With spin–orbit coupling a gap in r²SCAN+U+rVV10 is usually too narrow, so it needn't be nearer the real one than the gap without.", "r²SCAN+U+rVV10 can choose the wrong magnetic order, or give one to a crystal that really has none."], "caution": "The crystal's structure or ground state is in some doubt; see the notes after the results.", "values": {"filled_shells": {"Cu 3d": {"electrons_per_atom": 9.7, "centre_eV": -3.25, "lower_mark_eV": -4.2, "upper_mark_eV": -2.0}, "Fe 3d": {"electrons_per_atom": 6.1, "centre_eV": -5.5, "lower_mark_eV": -6.2, "upper_mark_eV": -1.4}, "I 5p": {"electrons_per_atom": 5.3, "centre_eV": -1.69, "lower_mark_eV": -3.8, "upper_mark_eV": -0.3}, "Br 4p": {"electrons_per_atom": 5.4, "centre_eV": -1.64, "lower_mark_eV": -3.3, "upper_mark_eV": -0.5}}, "shares_within_0.3_eV_of_the_valence_band_top_percent": {"I 5p": 82, "Br 4p": 10, "Fe 3d": 4, "Cu 3d": 3, "the rest": 1}, "shares_within_0.3_eV_of_the_conduction_band_bottom_percent": {"I 5p": 66, "Cu 3d": 24, "Br 4p": 5, "Fe 3d": 4, "the rest": 2}, "shares_of_the_highest_filled_state_percent": {"I 5p": 82, "Br 4p": 10, "Fe 3d": 6, "Cu 3d": 2, "the rest": 1}, "shares_of_the_lowest_empty_state_percent": {"I 5p": 65, "Cu 3d": 26, "Fe 3d": 4, "Br 4p": 2, "the rest": 3}}, "structure": {"cell": {"a": 6.863, "b": 6.99, "c": 9.642, "alpha": 92.87, "beta": 93.68, "gamma": 116.05}, "sites": [["Cu", "1a", 0, 0, 0], ["Fe", "2i", 0.3341, 0.6745, 0.7382], ["I", "2i", 0.0142, 0.3159, 0.174], ["I", "2i", 0.3186, 0.9833, 0.1628], ["I", "2i", 0.3231, 0.3272, 0.8106], ["Br", "2i", 0.3172, 0.6901, 0.5013]], "relaxed_in": "r²SCAN+U+rVV10 (U = 3 eV on Cu and 2.5 eV on Fe)", "starting_structure": "a calculated one from the Alexandria database"}, "ground_state": {"method": "r²SCAN+U+rVV10", "program": "our DFT code", "energy_above_hull_meV_per_atom": 172, "magnetic_order": "antiferromagnetic", "kind_of_order_is_decided_in_this_method": false}, "notes_on_the_results": {"notes": ["The remaining notes are on the crystal's structure and ground state.", "The crystal's relaxation began in space group P-3 with 11 atoms in the primitive cell, and didn't keep that symmetry.", "The magnetic order is undecided, since the states that were compared may fill their orbitals differently.", "Against the structure on which the magnetic orders were first compared, the lowest one's relaxation strains the crystal by up to 8.2% and shifts atoms by up to 0.24 Å.", "The electrons with a U may settle in several states, and this is the lowest that a search found in this cell.", "The ground state's band edges weren't searched for again with spin–orbit coupling, so its gap with that may be too wide."]}, "run_times": {"this_property": ["Our DFT code, r²SCAN+U+rVV10 single point with density of states (22 atoms, 45 k-points, 270-point k-mesh for the density of states, spin-polarised): 2.2 min on 16 vCPUs (AMD EPYC)."]}}